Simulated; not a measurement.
{"formula": "Ni2Ge3O8", "space_group": "C2/m", "property": "lattice thermal conductivity", "of": {"temperature_K": 600}, "method": {"name": "the phonons' Boltzmann equation with three-phonon, four-phonon and isotope scattering but none by spins, and wave-like tunnelling between branches, on forces from r²SCAN+U", "program": "The DFT code, phono3py 4.13 and FourPhonon 1.3, with our own scripts for the force constants", "known_error": "In our test of r²SCAN near 300 K on 44 crystals that are bonded in three dimensions, it lay typically 13% above single crystals' measured values and 50% above polycrystals', and one in ten was off by a factor of 2. None of those was a metal or a magnet, or held hydrogen."}, "notes": ["The crystal is taken as perfectly ordered, and any mixing of its elements on one kind of site, as in a solid solution, would usually lower the conductivity, and greatly if their masses differ widely.", "The conductivity is a mean over directions, for the perfect lattice as it is at 0 K, whether or not that survives to this temperature.", "The force constants were fitted to the forces in 54 randomly displaced supercells, with Born charges found by perturbation theory with PBEsol+U, on the crystal as relaxed in that, with a U of 6.2 eV on Ni.", "The forces are those of the antiferromagnetic state that was calculated, at 0 K. Heat that the spins carry is left out, and so is their scattering of phonons. That scattering would lower the lattice's part, above all where the spins are disordered. In our test at 300 K, MnF₂, MnO and MnTe, and NiO and Fe₂O₃ with a U, came out at 0.7 to 1.4 times their measured conductivities, but Cr₂O₃ at 3.4 times.", "The strongest bonds set the cubic forces' share, which says little of a loosely held atom.", "The carriers' medians are weighted by the heat that each mode carries, and that of the free path needn't be the product of the other two. These medians follow whichever modes still carry the heat, so more scattering can raise them.", "Branches are counted from the lowest at each wavevector.", "The phonons' mesh has 630 wavevectors, and a listed mode's share of the heat is that of all its equivalent wavevectors together. The modes nearest Γ also stand for the longer waves that the mesh misses, so their shares, and those of the lowest frequencies, depend on the mesh.", "Tunnelling between branches is in the conductivity, and is left out of the shares of the heat and of the medians.", "The grains' walls are taken to scatter every phonon. The values by axis within one grain have the bulk crystal's tunnelling.", "An element's sites are numbered in the order in which the structure lists them.", "The heat capacity and the diffusivity too are the vibrations' alone.", "Wavevectors q are in the reciprocal axes of the conventional cell.", "The remaining notes are on the crystal's structure and ground state.", "In our tests on oxides of divalent Mn or Ni, the gap in r²SCAN with a U was mostly too narrow, by up to 1.8 eV.", "r²SCAN+U can choose the wrong magnetic order, or give one to a crystal that really has none."], "structure": {"cell": {"a": 9.603, "b": 5.705, "c": 4.893, "beta": 97.6}, "sites": [["Ni", "4i", 0.2898, 0, 0.9388], ["Ge", "2a", 0, 0, 0], ["Ge", "4h", 0, 0.2592, 0.5], ["O", "4i", 0.1002, 0, 0.3523], ["O", "4i", 0.3939, 0, 0.6176], ["O", "8j", 0.1152, 0.2269, 0.853]], "relaxed_in": "r²SCAN+U (U = 2.4 eV on Ni)", "starting_structure": "a calculated one from the Alexandria database"}, "values": {"conductivity_W_per_m_K": 8.4, "conductivity_by_axis_W_per_m_K": {"a": 6.2, "b": 8.8, "c": 10}, "isotopically_pure_conductivity_W_per_m_K": 8.5, "conductivity_in_100_nm_grains_W_per_m_K": 5.6, "conductivity_by_axis_within_one_100_nm_grain_W_per_m_K": {"a": 3.6, "b": 6.5, "c": 6.7}, "frequency_below_which_heat_is_carried_in_100_nm_grains_cm-1": {"50%": 92, "90%": 273}, "percent_of_heat_by_the_lowest_three_branches_in_100_nm_grains": 76, "lattice_thermal_diffusivity_mm2_per_s": 2.3, "isochoric_heat_capacity_MJ_per_m3_K": 3.69, "heat_carriers": {"median_free_path_nm": 41, "median_speed_km_per_s": 3.9, "median_lifetime_ps": 8.8, "percent_of_heat_capacity_that_carries_half_the_heat": 0.54}, "frequency_below_which_heat_is_carried_cm-1": {"50%": 75, "90%": 208}, "percent_of_heat_by_frequency_cm-1": {"0 to 50": 26, "50 to 100": 43, "100 to 150": 16, "150 to 200": 5, "200 to 250": 3, "250 to 300": 2, "300 to 350": 1, "over 350": 4}, "percent_of_heat_by_branch": {"1": 32, "2": 25, "3": 28, "4": 2, "5": 1, "6": 1, "7 to 39": 12}, "modes_that_carry_the_most_heat": [{"branch": 3, "at": "q = (0, 0, 1/9)", "equivalent_wavevectors": 2, "frequency_cm-1": 59, "speed_km_per_s": 7.5, "lifetime_ps": 25, "percent_of_heat": 3.3}, {"branch": 3, "at": "q = (1/5, 0, 0)", "equivalent_wavevectors": 2, "frequency_cm-1": 46, "speed_km_per_s": 6.6, "lifetime_ps": 34, "percent_of_heat": 3.0}, {"branch": 3, "at": "q = (0, 1/7, 0)", "equivalent_wavevectors": 2, "frequency_cm-1": 69, "speed_km_per_s": 8.0, "lifetime_ps": 16, "percent_of_heat": 2.7}, {"branch": 1, "at": "q = (1/5, 0, −1/9)", "equivalent_wavevectors": 2, "frequency_cm-1": 34, "speed_km_per_s": 4.7, "lifetime_ps": 58, "percent_of_heat": 2.7}, {"branch": 1, "at": "q = (0, 0, 1/9)", "equivalent_wavevectors": 2, "frequency_cm-1": 24, "speed_km_per_s": 4.1, "lifetime_ps": 70, "percent_of_heat": 2.7}, {"branch": 3, "at": "q = (1/5, 0, −1/9)", "equivalent_wavevectors": 2, "frequency_cm-1": 62, "speed_km_per_s": 7.0, "lifetime_ps": 25, "percent_of_heat": 2.6}, {"branch": 1, "at": "q = (1/5, 0, 0)", "equivalent_wavevectors": 2, "frequency_cm-1": 18, "speed_km_per_s": 2.7, "lifetime_ps": 160, "percent_of_heat": 2.3}, {"branch": 3, "at": "q = (0, 1/7, 1/9)", "equivalent_wavevectors": 4, "frequency_cm-1": 89, "speed_km_per_s": 7.5, "lifetime_ps": 8.2, "percent_of_heat": 1.9}], "heat_capacity_weighted_anharmonic_linewidth_percent_of_frequency": 3.1, "cubic_forces_at_classical_thermal_displacements_percent_of_harmonic": 18, "four_phonon_percent_of_heat_carrying_phonons_scattering": 6, "tunnelling_percent_of_conductivity": 8}, "ground_state": {"method": "r²SCAN+U", "program": "dft", "energy_above_hull_meV_per_atom": 78, "magnetic_order": "antiferromagnetic"}, "notes_on_the_results": {"notes": ["The conductivity would be 6% higher without four-phonon scattering, and unchanged in the relaxation-time approximation.", "Our own correction for the longest sound waves, which phono3py's mesh samples poorly, gives 15% of the conductivity.", "Tunnelling isn't calculated again for the mean values without four-phonon scattering, with one isotope of each element and in grains, but is held at 0.64 W/(m K).", "By the fitted force constants, the lowest optical mode at Γ is 164 cm⁻¹, moving the atoms mostly along a, with 81% of its kinetic energy on Ge (81% on Ge2) and 10% on Ni; and the lowest mode of the waves that double the cell, at the zone-boundary point q = (1, 0, 0), is 51 cm⁻¹, moving the atoms mostly along c, with 50% of its kinetic energy on Ge (34% on Ge2 and 16% on Ge1), 27% on O and 23% on Ni.", "A separate calculation of its harmonic spectrum, by frozen waves, found no imaginary mode at its own wavevectors."]}, "run_times": {"this_property": ["Drawing of randomly displaced supercells: 3 s on 4 vCPUs (AMD EPYC).", "r²SCAN+U single point, 7 runs (spin-polarised): from 4 s (78 atoms, 2×2×2 k-mesh) to 5 s (130 atoms, 6 k-points) on one H100 GPU, summing to 29 s.", "r²SCAN+U single point, 35 runs (spin-polarised): from 27 s (130 atoms, 2 k-points) to 3.7 min (130 atoms, 6 k-points) on 16 vCPUs, summing to 35 min.", "r²SCAN+U single point, 16 runs (spin-polarised): from 86 s (78 atoms, 2×2×2 k-mesh) to 6.0 min (104 atoms, 6 k-points) on 4 vCPUs, summing to 47 min.", "PBEsol+U single point, 2 runs (26 atoms, spin-polarised): 29 s (36 k-points) and 44 s (144 k-points) on 4 vCPUs.", "PBEsol+U relaxation (26 atoms, 36 k-points, spin-polarised, 6 steps): 12 s on 16 vCPUs (AMD EPYC).", "PBEsol+U single point with band energies (26 atoms, 144 k-points, bands at 102 k-points, spin-polarised): 36 s on 16 vCPUs (AMD EPYC).", "PBEsol+U single point with band energies (26 atoms, 144 k-points, bands at 6 k-points, spin-polarised): 29 s on 4 vCPUs (Intel Xeon 6975P-C).", "PBEsol+U DFPT permittivity and Born charges with their ground state (26 atoms, 75 k-points, 144-point k-mesh for the field's response in a reduced basis, spin-polarised): 10 min on 16 vCPUs (Intel Xeon).", "phono3py and FourPhonon, phonon Boltzmann transport with three-phonon scattering and randomly sampled four-phonon processes, after a fit of force constants to given forces (13 atoms, 630 three-phonon q-points): 5.1 min on 16 vCPUs (AMD EPYC).", "Together these used 17 vCPU-hours and 29 s of an H100."]}}